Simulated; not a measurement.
{"formula": "BaTiO3", "space_group": "P4mm", "property": "core-level shift in X-ray photoemission", "of": {"line": "O 1s", "reference": "IrO₂, in space group 136"}, "method": {"name": "r²SCAN without spin–orbit coupling, with a core electron taken out of one atom in a supercell of 80 atoms, and the valence electrons relaxed (ΔSCF). Our own script subtracts the reference crystal's result", "program": "VASP 6.6.1, with our DFT code and pydefect 0.10.1 for a charged supercell's images", "known_error": "In our tests on 16 lines of oxides with a gap, 11 shifts were 0.4 to 1.5 eV above the measured ones, by 1.1 on average, and the others, which were Ti's and those of the narrow-gap Bi₂O₂Se, were up to 0.8 below them."}, "notes": ["The hole leaves the supercell charged. The screening part includes a correction of +0.38 eV for its periodic images, with the electrons' permittivity of 5.0 to 5.7 that our DFT code gives in r²SCAN.", "Counted from the valence band's top, as the known error's measurements of such crystals are too, a shift tells as much of that top as of the atom's charge. Counted from the Fermi level, as most spectra are, the line would lie higher by up to that top's real distance from the conduction band. The top is r²SCAN's, whose error differs between kinds of state, so a small shift between two crystals with unlike tops may be the functional's.", "The sites of O are numbered as the structure lists them, and a value without a site is the mean over its atoms.", "A positive shift is a higher binding energy than the reference's. The initial-state part is from the level's depth in the ground state, and the screening part is positive where the hole is screened less well than in the reference. Satellites, vibrations and surfaces are left out.", "The level's depth is from the crystal's own cell, and the screening part from two runs of the supercell with the same settings, with the hole and without. There the hole's atom is a species of its own, and the others may have softer PAW files.", "The reference was calculated at its measured structure.", "The remaining notes are on the crystal's structure and ground state.", "The gap in r²SCAN is typically 20 to 30% too narrow, by our tests."], "values": {"binding_energy_from_the_valence_band_top_eV": 527.77, "binding_energy_shift_eV": -2.23, "initial_state_part_eV": -3.31, "screening_part_eV": 1.08, "binding_energy_from_the_valence_band_top_by_site_eV": {"O1": 527.95, "O2": 527.67}, "binding_energy_shift_by_site_eV": {"O1": -2.05, "O2": -2.33}, "initial_state_part_by_site_eV": {"O1": -3.14, "O2": -3.39}, "screening_part_by_site_eV": {"O1": 1.1, "O2": 1.07}, "counted_from": "the valence band's top", "reference_counted_from": "the Fermi level"}, "structure": {"cell": {"a": 3.972, "c": 4.113}, "sites": [["Ba", "1a", 0, 0, 0], ["Ti", "1b", 0.5, 0.5, 0.4819], ["O", "1b", 0.5, 0.5, 0.0391], ["O", "2c", 0.5, 0, 0.5222]], "relaxed_in": "r²SCAN", "starting_structure": "a measured one from the Crystallography Open Database"}, "ground_state": {"method": "r²SCAN", "program": "our DFT code", "energy_above_hull_meV_per_atom": 0, "magnetic_order": "none"}, "run_times": {"this_property": ["Our DFT code, r²SCAN DFPT permittivity and Born charges with their ground state (5 atoms, 250 k-points, 250-point k-mesh for the density and further k-points of its own for the field's response): 17 s on 4 vCPUs (Intel Xeon).", "pydefect, image-charge correction: 3 s on 4 vCPUs (AMD EPYC).", "Its runs, timed or not, include those on its reference."]}}